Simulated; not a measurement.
{"formula": "Tl3RuBr7", "space_group": "P1", "property": "Bader charges", "method": {"name": "r²SCAN+rVV10, with Bader's analysis of the density", "program": "our DFT code", "known_error": "In our tests on over 100 crystals, our DFT code's and VASP's mean charges of an element differed by 0.01 e in the median, and by about 0.3 e at most, in perchlorates, where our DFT code's match a calculation with all the electrons."}, "notes": ["Sites are numbered by element in the order of the structure's list, and are given only where an element's atoms differ by 0.05 e or more.", "A Bader charge is not an oxidation state: in a salt it's usually smaller, and in an alloy it also counts how the atoms share the space.", "Our own script averages the atoms' charges, and gives any maximum of the density on a bond between two like atoms of a non-metal or metalloid to those atoms.", "The values leave out spin–orbit coupling.", "The remaining notes are on the crystal's structure and ground state.", "Without a U, the gap in r²SCAN+rVV10 of a compound with moments on an open d shell can be several times too narrow.", "The magnetic orders were compared without spin–orbit coupling, which is strong on Ru, and can change which is lowest.", "r²SCAN+rVV10 can choose the wrong magnetic order, or give one to a crystal that really has none."], "caution": "The crystal's structure or ground state is in some doubt; see the notes after the results.", "structure": {"cell": {"a": 6.113, "b": 7.085, "c": 8.24, "alpha": 78.08, "beta": 72.61, "gamma": 78.26}, "sites": [["Tl", "1a", 0, 0, 0], ["Tl", "1a", 0.0681, 0.8644, 0.552], ["Tl", "1a", 0.5278, 0.4087, 0.7702], ["Ru", "1a", 0.0347, 0.437, 0.2748], ["Br", "1a", 0.1002, 0.3541, 0.573], ["Br", "1a", 0.3228, 0.1478, 0.181], ["Br", "1a", 0.3391, 0.6377, 0.1753], ["Br", "1a", 0.5446, 0.9459, 0.7792], ["Br", "1a", 0.73, 0.2355, 0.3722], ["Br", "1a", 0.7447, 0.7257, 0.3707], ["Br", "1a", 0.9662, 0.5172, 0.9783]], "relaxed_in": "r²SCAN+rVV10", "starting_structure": "a calculated one from the Alexandria database"}, "values": {"mean_charges_e": {"Tl": 0.7, "Ru": 1.07, "Br": -0.46}, "charges_of_unlike_sites_e": {"Br1": -0.48, "Br2": -0.44, "Br3": -0.35, "Br4": -0.64, "Br5": -0.35, "Br6": -0.45, "Br7": -0.47}, "mean_basin_volumes_Å3": {"Tl": 31.4, "Ru": 13.9, "Br": 31.6}}, "ground_state": {"method": "r²SCAN+rVV10", "program": "our DFT code", "energy_above_hull_meV_per_atom": 48, "magnetic_order": "antiferromagnetic"}, "notes_on_the_results": {"notes": ["The remaining notes are on the crystal's structure and ground state.", "The crystal's relaxation began in space group Cm with 11 atoms in the primitive cell, and didn't keep that symmetry."]}, "run_times": {"this_property": ["Our DFT code, r²SCAN+rVV10 single point with Bader charges (22 atoms, 144 k-points, spin-polarised): 7.5 min on 16 vCPUs (Intel Xeon)."]}}